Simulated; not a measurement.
{"formula": "SrAg2ZnF6", "space_group": "P2_1/c", "property": "electric field gradients and quadrupole couplings", "method": {"name": "r²SCAN", "program": "dft", "known_error": "In our tests on 74 crystals, 83 quadrupole couplings of various elements lay typically 10% from the measured ones, and within 25% four times in five, though small ones can be far off."}, "notes": ["The gradients are for atoms at rest. Vzz is the tensor's principal value of largest size. A coupling is the size of eQVzz/h, for the isotope's tabulated quadrupole moment Q (Stone, IAEA, INDC(NDS)-0833, 2021). A site's number counts its element's sites in the structure's order.", "The remaining notes are on the crystal's structure and ground state.", "r²SCAN puts Cu's and Ag's filled d levels too high, so such a compound's gap is typically 1 to 2 eV too narrow, and can close."], "caution": "Some of these results are doubtful; see the notes after them.", "values": {"sites": {"Ag": {"Vzz_1e21_V_per_m2": -4.3, "asymmetry": 0.66}, "Sr": {"Vzz_1e21_V_per_m2": 3.25, "asymmetry": 0.27, "isotope": "87Sr", "quadrupole_coupling_size_MHz": 23.9, "highest_NQR_line_MHz": 3.97}, "Zn": {"Vzz_1e21_V_per_m2": 1.6, "asymmetry": 0.89, "Vzz_axis": "at 86° to its shortest bond (to F)", "isotope": "67Zn", "quadrupole_coupling_size_MHz": 4.72, "highest_NQR_line_MHz": 1.27}, "F1": {"Vzz_1e21_V_per_m2": -3.88, "asymmetry": 0.56}, "F2": {"Vzz_1e21_V_per_m2": 3.48, "asymmetry": 0.56}, "F3": {"Vzz_1e21_V_per_m2": 4.35, "asymmetry": 0.37}}}, "structure": {"cell": {"a": 5.796, "b": 6.01, "c": 10.056, "beta": 123.74}, "sites": [["Ag", "4e", 0.2734, 0.0598, 0.752], ["Sr", "2a", 0, 0, 0], ["Zn", "2d", 0.5, 0, 0.5], ["F", "4e", 0.1498, 0.0592, 0.2751], ["F", "4e", 0.2831, 0.6784, 0.0631], ["F", "4e", 0.4032, 0.2196, 0.0731]], "relaxed_in": "r²SCAN", "starting_structure": "a calculated one from the Alexandria database"}, "ground_state": {"method": "r²SCAN", "program": "dft", "energy_above_hull_meV_per_atom": 60, "magnetic_order": "none"}, "notes_on_the_results": {"notes": ["Where the asymmetry is near 1, Vzz's sign and axis say little."]}, "run_times": {"this_property": ["r²SCAN single point with electric field gradients (20 atoms, 140 k-points): 9 s on 16 vCPUs (AMD EPYC)."]}}